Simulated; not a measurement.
{"subject": "A step of wet etching: the Ge–Si bond of Ge(SiH₃)(OH)₂–SiH₃, attacked in water by F⁻, with no further water molecules", "context": "The cluster is a free molecule that stands for one site of SiGe, with no lattice to hold it. The etchant is met in ammonium fluoride and buffered HF. Clusters and etchants are crossed systematically, so this needn't be a workable etch, and one step's rate isn't a film's etch rate.", "cluster_smiles": "[OH][Ge:1]([OH])([SiH3])[SiH3:2]", "etchant_smiles": "[F-:3]", "numbered_atoms": "1 is the centre, 2 leaves it, and 3 or an atom like it attacks. Protons on N, O, S and halogens are free to move, so the names are of the starting forms.", "total_charge": -1, "method": {"search": "A learned potential (OrbMol-v2), with a correction for the solvent that we fitted to DFT, searched at random for the complexes, intermediates and saddles, with protons passing directly or by way of the other molecules. It kept only paths on which the named etchant breaks the named bond, though a water may bind the centre too, and which leave the cluster's other bonds whole. So an attack by another of the molecules, on another bond or on a capping group may be faster. Most of that search ran on a quicker network that we taught to copy the potential, which then refined the lowest. All structures are closed shells, so no path by way of radicals, or of the solid's own electrons and holes, was searched.", "structures_and_vibrations": "B3LYP-D4 in PySCF, in a C-PCM continuum of water with SMD's radii (but at least 2 Å for metals), then converged the lowest candidates, followed each saddle downhill to both its ends by relaxations in short steps, and gave the vibrations, by differences of its forces. Its basis is def2-SVP on H to F, and def2-TZVP on heavier atoms without the main groups' f functions, with diffuse functions on N, chalcogens and halogens. Every structure, vibration and energy here is from DFT or beyond. ", "energies": "Final energies are single points by PySCF, in the def2-TZVPD basis with density fitting, in SMD's continuum of water at 25 °C, with SMD18's radii for Br and I and at least 2 Å for each metal. Elements past Kr have def2's scalar-relativistic core potentials, and there is no other relativity, no spin–orbit coupling and no counterpoise correction. The second continuum is C-PCM, with 1.2 times the van der Waals radii (1.32 Å for H, and at least 2.4 Å for metals) and no surface tensions. The values in a vacuum are on the same structures. There most ions with two or more negative charges don't bind their last electrons, which only the basis holds in. CCSD(T) is a composite estimate of its basis limit in a vacuum, with ωB97M-V's solvation energy added: Hartree–Fock in quadruple zeta, MP2's correlation extrapolated from triple and quadruple zeta (both by PySCF), and Psi4's DLPNO-CCSD(T) less its local MP2 in triple zeta, with its normal cut-offs, but for a tight one on pairs and looser ones on triples. The bases are jun-cc-pV(n+d)Z for H, B to F and Al to Cl, cc-pwCVnZ for the d block, and aug-cc-pwCVnZ less its highest diffuse shell for the heavier p block, with core potentials from Cu on. The d block's outer cores and the heavier p block's d shells are correlated, and other cores are frozen. On 14 small reactions of ours, the local approximation was 0.014 eV (0.6% of their mean size) from canonical CCSD(T) on average, and at most 0.04 eV (3%), and bound every complex a little too weakly.", "charges_and_bond_orders": "Charges, Wiberg's bond orders (both in intrinsic atomic orbitals) and frontier levels are ωB97M-V's in SMD. Atoms are numbered by their lines in that point's own structure, and angles are in degrees.", "free_energies": "A free energy adds to each method's energy the zero-point and thermal terms of a rigid rotor and harmonic oscillator, with Grimme's free-rotor entropy for soft modes, at 1 mol/L. Each state is the lowest arrangement that was found for it, with no symmetry number or entropy of conformers, so values are for one bond. Changes of conformer and of hydrogen bonds, the moves of protons away from an intermediate's centre or within the reactants' and products' complexes, and a metal's uptake of water are all taken to be fast.", "barriers_and_rates": "The barrier is the largest rise in free energy along the path, from the separate reactants, their complex, or any intermediate that is reached before that rise's top. B3LYP-D4, with estimated thermal terms, judges which minima off the path are so reached. But where such a minimum seemed deep enough to raise the barrier, and its way in lay within about 30 kJ/mol of that top, ωB97M-V at 25 °C settles it for all methods. Every method's barrier is along the path that is lowest by ωB97M-V, which needn't be its own lowest. Rates are Eyring's, with no tunnelling or recrossing. The continuum is that of pure water at 25 °C at every temperature, which is a rough stand-in for a hot or concentrated bath, and its own entropy is counted in the energy. Bringing molecules together costs a gas's entropy here, so a barrier from the separate reactants probably grows too fast with temperature, by roughly 15 kJ/mol in 100 K, and these rates give no reliable activation energy."}, "known_errors": "These calculations missed their check against measurements, in every method. On 31 measured rates of molecules in water, ωB97M-V's barriers are 13 kJ/mol (17%) off on average, which is over a hundredfold in rate. It orders 49 of 53 clearly different pairs of molecules' rates rightly, but its differences are about as far off as the measured ones are large. Against 19 etch rates of Si, Ge and their compounds, each taken as one site's barrier, it's 27 kJ/mol (30%) off, and orders only 16 of 21 clear pairs rightly, so it doesn't predict selectivities. Its 22 activation energies are 30 kJ/mol (51%) too low on average. No molecule tested an oxidation, fluoride's attack on Si, or any bond of Si or Ge but Si–O, and nothing tested HfO₂, ZrO₂, a low-k film or any III–V compound but AlN. For bonds of Ge, ωB97M-V rightly makes SiGe slower than Si in TMAH, but with a barrier 40 kJ/mol (46%) too high. That of Ge in H₂O₂ is 57 (83%) too high, which wrongly makes it slower than Si there, though it really etches far faster. The continuum alone hydrates a small ion too weakly, so with few waters the separate reactants lie too high, by tens of kJ/mol where there are none, and the levels above them are too low. The barrier can still be much higher, with so little water to carry a proton or hydrate the group that leaves. In our own tests, three new searches in place of the one, with an earlier and less thorough way of following them up, moved 102 barriers by 4 kJ/mol (6%) on average, 13 of them by over 10, and by at most 26. Converging and vibrating the structures again in a triple-zeta basis on every atom moved 21 smaller cases' barriers by 1.2 kJ/mol (1.4%) on average, and by at most 4. The forces leave out the grid's response. Adding it, on a finer grid, moved 34 structures' free energies by 0.3 kJ/mol on average (0.4% of a typical barrier), and by at most 3.", "separate_reactants": {"about": "The zero of every level is the cluster alone at 1 mol/L, and the etchant together with its waters at 1 mol/L, each in the continuum.", "cluster": {"centre": "Ge2", "centre's_charge": 0.85, "centre's_neighbours": [{"atoms": "Ge2–Si5", "group": "SiH₃, which leaves", "length_ang": 2.409, "bond_order": 0.93, "charge": 0.41}, {"atoms": "Ge2–O1", "group": "OH", "length_ang": 1.83, "bond_order": 0.74, "charge": -0.89, "hydrogen_bonds_accepted": 0, "angle_from_the_leaving_atom": 109}, {"atoms": "Ge2–O3", "group": "OH", "length_ang": 1.83, "bond_order": 0.74, "charge": -0.89, "hydrogen_bonds_accepted": 0, "angle_from_the_leaving_atom": 110}, {"atoms": "Ge2–Si4", "group": "SiH₃", "length_ang": 2.398, "bond_order": 0.96, "charge": 0.44, "angle_from_the_leaving_atom": 123}], "highest_filled_eV": -9.511, "lowest_empty_eV": 0.824}, "etchant_with_its_waters": {"molecules": "F⁻", "highest_filled_eV": -10.196}}, "mechanism": "associative: the centre takes a new group, and the bond breaks afterwards", "lowest_path_found": [{"point": "the reactants' complex", "molecules": "GeSi₂H₈O₂ + F⁻", "free_energy_at_25_C_kJ_per_mol": {"ωB97M-V": -23.0, "PBE0-D3(BJ)": -27.2, "r²SCAN-D4": -34.1, "LC-ωPBE-D3(BJ)": -21.0, "CCSD(T)": -24.7, "ωB97M-V in C-PCM": -23.0}, "energy_without_thermal_terms_by_ωB97M-V_kJ_per_mol": -47.4, "centre": "Ge2", "centre's_charge": 0.85, "centre's_neighbours": [{"atoms": "Ge2–Si5", "group": "SiH₃, which leaves", "length_ang": 2.403, "bond_order": 0.94, "charge": 0.4}, {"atoms": "Ge2–O1", "group": "OH", "length_ang": 1.842, "bond_order": 0.71, "charge": -0.9, "hydrogen_bonds_accepted": 0, "angle_from_the_leaving_atom": 102}, {"atoms": "Ge2–O3", "group": "OH", "length_ang": 1.797, "bond_order": 0.82, "charge": -0.95, "hydrogen_bonds_accepted": 0, "angle_from_the_leaving_atom": 111}, {"atoms": "Ge2–Si4", "group": "SiH₃", "length_ang": 2.404, "bond_order": 0.94, "charge": 0.4, "angle_from_the_leaving_atom": 121}]}, {"point": "saddle 1", "what": "Between the two ends of its descents, Ge2–F6 forms.", "unstable_mode_per_cm": "56i", "that_mode_mostly_changes": ["Ge2–F6"], "free_energy_at_25_C_kJ_per_mol": {"ωB97M-V": -12.6, "PBE0-D3(BJ)": -12.1, "r²SCAN-D4": -21.6, "LC-ωPBE-D3(BJ)": -7.6, "CCSD(T)": -11.7, "ωB97M-V in C-PCM": -12.2}, "energy_without_thermal_terms_by_ωB97M-V_kJ_per_mol": -41.8, "centre": "Ge2", "centre's_charge": 0.88, "centre's_neighbours": [{"atoms": "Ge2–Si5", "group": "SiH₃, which leaves", "length_ang": 2.406, "bond_order": 0.93, "charge": 0.4}, {"atoms": "Ge2–O1", "group": "OH", "length_ang": 1.836, "bond_order": 0.74, "charge": -0.89, "hydrogen_bonds_accepted": 0, "angle_from_the_leaving_atom": 111}, {"atoms": "Ge2–O3", "group": "OH", "length_ang": 1.82, "bond_order": 0.73, "charge": -0.95, "hydrogen_bonds_accepted": 0, "angle_from_the_leaving_atom": 109}, {"atoms": "Ge2–Si4", "group": "SiH₃", "length_ang": 2.403, "bond_order": 0.94, "charge": 0.41, "angle_from_the_leaving_atom": 119}, {"atoms": "Ge2–F6", "group": "F", "length_ang": 2.876, "bond_order": 0.05, "charge": -0.83, "hydrogen_bonds_accepted": 1, "angle_from_the_leaving_atom": 78}]}, {"point": "intermediate 1", "what": "an adduct", "molecules": "GeSi₂H₈O₂F⁻", "free_energy_at_25_C_kJ_per_mol": {"ωB97M-V": -32.2, "PBE0-D3(BJ)": -26.3, "r²SCAN-D4": -39.6, "LC-ωPBE-D3(BJ)": -21.8, "CCSD(T)": -22.8, "ωB97M-V in C-PCM": -31.0}, "energy_without_thermal_terms_by_ωB97M-V_kJ_per_mol": -62.2, "centre": "Ge2", "centre's_charge": 0.92, "centre's_neighbours": [{"atoms": "Ge2–Si5", "group": "SiH₃, which leaves", "length_ang": 2.39, "bond_order": 0.93, "charge": 0.4}, {"atoms": "Ge2–O1", "group": "OH", "length_ang": 1.846, "bond_order": 0.69, "charge": -0.91, "hydrogen_bonds_accepted": 0, "angle_from_the_leaving_atom": 116}, {"atoms": "Ge2–O3", "group": "OH", "length_ang": 1.914, "bond_order": 0.59, "charge": -0.96, "hydrogen_bonds_accepted": 0, "angle_from_the_leaving_atom": 97}, {"atoms": "Ge2–Si4", "group": "SiH₃", "length_ang": 2.395, "bond_order": 0.92, "charge": 0.38, "angle_from_the_leaving_atom": 125}, {"atoms": "Ge2–F6", "group": "F", "length_ang": 2.112, "bond_order": 0.28, "charge": -0.75, "hydrogen_bonds_accepted": 0, "angle_from_the_leaving_atom": 83}]}, {"point": "saddle 2", "what": "Between the two ends of its descents, Ge2–Si5 breaks.", "unstable_mode_per_cm": "42i", "that_mode_mostly_changes": ["Ge2–Si5"], "free_energy_at_25_C_kJ_per_mol": {"ωB97M-V": 41.7, "PBE0-D3(BJ)": 44.0, "r²SCAN-D4": 34.8, "LC-ωPBE-D3(BJ)": 62.1, "CCSD(T)": 46.9, "ωB97M-V in C-PCM": 38.2}, "energy_without_thermal_terms_by_ωB97M-V_kJ_per_mol": 19.0, "centre": "Ge2", "centre's_charge": 1.36, "centre's_neighbours": [{"atoms": "Ge2–Si5", "group": "SiH₃, which leaves", "length_ang": 3.694, "bond_order": 0.07, "charge": -0.3}, {"atoms": "Ge2–O1", "group": "OH", "length_ang": 1.798, "bond_order": 0.76, "charge": -0.88, "hydrogen_bonds_accepted": 0, "angle_from_the_leaving_atom": 95}, {"atoms": "Ge2–O3", "group": "OH", "length_ang": 1.786, "bond_order": 0.78, "charge": -0.89, "hydrogen_bonds_accepted": 0, "angle_from_the_leaving_atom": 65}, {"atoms": "Ge2–Si4", "group": "SiH₃", "length_ang": 2.39, "bond_order": 0.91, "charge": 0.41, "angle_from_the_leaving_atom": 72}, {"atoms": "Ge2–F6", "group": "F", "length_ang": 1.801, "bond_order": 0.58, "charge": -0.6, "hydrogen_bonds_accepted": 0, "angle_from_the_leaving_atom": 159}]}, {"point": "intermediate 2", "what": "an intermediate with the bond broken and a new group on the centre", "molecules": "GeSiH₅O₂F + SiH₃⁻", "free_energy_at_25_C_kJ_per_mol": {"ωB97M-V": 36.8, "PBE0-D3(BJ)": 38.5, "r²SCAN-D4": 28.4, "LC-ωPBE-D3(BJ)": 56.8, "CCSD(T)": 40.8, "ωB97M-V in C-PCM": 34.0}, "energy_without_thermal_terms_by_ωB97M-V_kJ_per_mol": 17.4, "centre": "Ge2", "centre's_charge": 1.37, "centre's_neighbours": [{"atoms": "Ge2–Si5", "group": "SiH₃, which leaves", "length_ang": 4.044, "bond_order": 0, "charge": -0.29}, {"atoms": "Ge2–O1", "group": "OH", "length_ang": 1.774, "bond_order": 0.82, "charge": -0.9, "hydrogen_bonds_accepted": 0, "angle_from_the_leaving_atom": 53}, {"atoms": "Ge2–O3", "group": "OH", "length_ang": 1.793, "bond_order": 0.78, "charge": -0.87, "hydrogen_bonds_accepted": 0, "angle_from_the_leaving_atom": 147}, {"atoms": "Ge2–Si4", "group": "SiH₃", "length_ang": 2.392, "bond_order": 0.91, "charge": 0.41, "angle_from_the_leaving_atom": 70}, {"atoms": "Ge2–F6", "group": "F", "length_ang": 1.805, "bond_order": 0.57, "charge": -0.61, "hydrogen_bonds_accepted": 0, "angle_from_the_leaving_atom": 104}]}, {"point": "saddle 3", "what": "Between the two ends of its descents, H8 moves from O3 to Si5.", "unstable_mode_per_cm": "1199i", "that_mode_mostly_changes": ["O3–H8", "Si5–H8"], "free_energy_at_25_C_kJ_per_mol": {"ωB97M-V": 50.3, "PBE0-D3(BJ)": 46.5, "r²SCAN-D4": 29.3, "LC-ωPBE-D3(BJ)": 64.5, "CCSD(T)": 52.7, "ωB97M-V in C-PCM": 51.0}, "energy_without_thermal_terms_by_ωB97M-V_kJ_per_mol": 40.3, "centre": "Ge2", "centre's_charge": 1.35, "centre's_neighbours": [{"atoms": "Ge2–Si5", "group": "SiH₃, which leaves", "length_ang": 4.041, "bond_order": 0, "charge": -0.01}, {"atoms": "Ge2–O1", "group": "OH", "length_ang": 1.806, "bond_order": 0.75, "charge": -0.89, "hydrogen_bonds_accepted": 0, "angle_from_the_leaving_atom": 140}, {"atoms": "Ge2–O3", "group": "OH", "length_ang": 1.742, "bond_order": 0.94, "charge": -0.99, "hydrogen_bonds_accepted": 0, "angle_from_the_leaving_atom": 46}, {"atoms": "Ge2–Si4", "group": "SiH₃", "length_ang": 2.394, "bond_order": 0.9, "charge": 0.38, "angle_from_the_leaving_atom": 75}, {"atoms": "Ge2–F6", "group": "F", "length_ang": 1.816, "bond_order": 0.55, "charge": -0.62, "hydrogen_bonds_accepted": 0, "angle_from_the_leaving_atom": 113}], "other_changing_bonds": [{"atoms": "O3–H8", "length_ang": 1.244, "bond_order": 0.38}, {"atoms": "Si5–H8", "length_ang": 1.84, "bond_order": 0.55}]}, {"point": "the products' complex", "molecules": "GeSiH₄O₂F⁻ + SiH₄", "free_energy_at_25_C_kJ_per_mol": {"ωB97M-V": -34.4, "PBE0-D3(BJ)": -19.8, "r²SCAN-D4": -40.7, "LC-ωPBE-D3(BJ)": -20.2, "CCSD(T)": -38.9, "ωB97M-V in C-PCM": -18.6}, "energy_without_thermal_terms_by_ωB97M-V_kJ_per_mol": -48.5, "centre": "Ge2", "centre's_charge": 1.32, "centre's_neighbours": [{"atoms": "Ge2–Si5", "group": "SiH₄, which leaves", "length_ang": 4.192, "bond_order": 0, "charge": 0.57}, {"atoms": "Ge2–O1", "group": "OH", "length_ang": 1.827, "bond_order": 0.68, "charge": -0.91, "hydrogen_bonds_accepted": 0}, {"atoms": "Ge2–O3", "group": "O", "length_ang": 1.706, "bond_order": 1.15, "charge": -1.16, "hydrogen_bonds_accepted": 0}, {"atoms": "Ge2–Si4", "group": "SiH₃", "length_ang": 2.401, "bond_order": 0.89, "charge": 0.36}, {"atoms": "Ge2–F6", "group": "F", "length_ang": 1.839, "bond_order": 0.52, "charge": -0.64, "hydrogen_bonds_accepted": 0}]}], "barrier": {"at_25_C_kJ_per_mol": {"ωB97M-V": 82.6, "PBE0-D3(BJ)": 73.7, "r²SCAN-D4": 74.4, "LC-ωPBE-D3(BJ)": 86.3, "CCSD(T)": 77.4, "ωB97M-V in C-PCM": 82.0}, "range_over_the_methods_kJ_per_mol": 12.6, "that_range_as_percent_of_ωB97M-V's_barrier": 15, "by_ωB97M-V_it_runs": "from intermediate 1 to saddle 3", "its_parts_by_ωB97M-V_kJ_per_mol": {"energy_in_a_vacuum": 101.6, "the_continuum": 0.9, "zero_point_energy": -18.4, "thermal_enthalpy": -0.2, "minus_T_times_entropy": -1.4}, "the_same_rise_by_the_structures'_B3LYP-D4_kJ_per_mol": 85.0}, "rates": [{"celsius": 25, "barrier_by_ωB97M-V_kJ_per_mol": 82.6, "log10_of_the_rate_per_second_with_1_mol_per_L_of_etchant": {"ωB97M-V": -1.7, "PBE0-D3(BJ)": -0.1, "r²SCAN-D4": -0.2, "LC-ωPBE-D3(BJ)": -2.3, "CCSD(T)": -0.8, "ωB97M-V in C-PCM": -1.6}, "log10_of_the_dilute_rate_constant_from_the_separate_reactants_by_ωB97M-V_L_per_mol_s": 4.0}, {"celsius": 80, "barrier_by_ωB97M-V_kJ_per_mol": 82.6, "log10_of_the_rate_per_second_with_1_mol_per_L_of_etchant": {"ωB97M-V": 0.6, "PBE0-D3(BJ)": 1.9, "r²SCAN-D4": 1.8, "LC-ωPBE-D3(BJ)": 0.1, "CCSD(T)": 1.4, "ωB97M-V in C-PCM": 0.7}}], "net_reaction": {"about": "That bond's reaction with the neutral reagent, between separate molecules in the continuum with no explicit water, each at 1 mol/L but for water, which is pure. Against eight measured equilibria, ωB97M-V's net reactions are 28 kJ/mol (109%) too favourable for the four in which HF replaces a borate's OH, and 6 (47%) off on average for the rest. Against the NBS tables (Wagman et al., J. Phys. Chem. Ref. Data 11, Suppl. 2, 1982), ωB97M-V in SMD hydrates a lone HF 14 kJ/mol (43%) too weakly, and a water 4 kJ/mol (16%) too strongly, which by itself makes the side with HF too high.", "smiles": "F + [OH][Ge]([OH])([SiH3])[SiH3] >> [OH][Ge]([OH])([F])[SiH3] + [SiH4]", "free_energy_at_25_C_kJ_per_mol": {"ωB97M-V": -73.9, "PBE0-D3(BJ)": -56.6, "r²SCAN-D4": -72.8, "LC-ωPBE-D3(BJ)": -64.5, "CCSD(T)": -65.0, "ωB97M-V in C-PCM": -73.4}, "energy_without_thermal_terms_by_ωB97M-V_kJ_per_mol": -66.2}, "starts_in_the_search": 10716, "series": ["Ge–SiH₃, with OH or SiH₃ on the centre, in which what changes is the number of SiH₃ groups on the centre", "Ge(SiH₃)–SiH₃, with H or OH on the centre, in which what changes is the number of OH groups on the centre", "Ge(SiH₃)–SiH₃, with OH or F on the centre, in which what changes is the number of F groups on the centre", "M(OH)₂ with two M′H₃ groups, one of which leaves, in which what changes is the elements M and M′", "Ge(SiH₃)(OH)₂–SiH₃ with each etchant"], "structures_ang": {"the separate cluster": ["O -0.869 -1.745 0.795", "Ge -0.064 -0.153 0.389", "O 0.074 0.758 1.970", "Si 2.197 -0.765 -0.128", "Si -1.464 1.079 -1.136", "H -1.830 -1.659 0.901", "H -0.764 1.171 2.234", "H 2.761 -1.532 1.010", "H 2.994 0.466 -0.354", "H 2.204 -1.599 -1.355", "H -0.835 2.392 -1.423", "H -1.609 0.303 -2.392", "H -2.795 1.282 -0.510"], "the reactants' complex": ["O -1.370 -1.518 -0.519", "Ge -0.347 -0.056 -0.062", "O -0.869 1.308 -1.108", "Si -0.876 0.592 2.192", "Si 1.866 -0.795 -0.638", "F 0.264 1.258 -3.287", "H -2.300 -1.406 -0.266", "H -0.394 1.285 -2.035", "H -0.588 -0.531 3.120", "H -0.053 1.767 2.576", "H -2.315 0.948 2.281", "H 1.840 -1.497 -1.946", "H 2.363 -1.729 0.405", "H 2.778 0.374 -0.714"], "saddle 1": ["O 2.148 -0.148 -0.999", "Ge 0.397 -0.027 -0.458", "O -0.512 -0.113 -2.032", "Si 0.212 2.181 0.471", "Si -0.208 -1.918 0.900", "F -2.475 0.119 -0.494", "H 2.376 -1.044 -1.293", "H -1.447 -0.037 -1.656", "H -0.443 3.078 -0.515", "H -0.603 2.138 1.711", "H 1.556 2.725 0.801", "H -0.996 -1.465 2.073", "H -1.014 -2.873 0.099", "H 1.010 -2.618 1.393"], "intermediate 1": ["O -2.025 -0.897 -0.055", "Ge -0.408 -0.006 -0.084", "O -1.251 1.665 -0.486", "Si 0.516 0.416 2.085", "Si 0.843 -0.177 -2.113", "F 0.390 -1.932 0.253", "H -1.815 -1.826 0.135", "H -1.811 1.968 0.245", "H -0.037 -0.552 3.070", "H 1.995 0.251 2.051", "H 0.227 1.790 2.583", "H 0.381 -1.364 -2.882", "H 0.706 1.018 -2.992", "H 2.288 -0.354 -1.809"], "saddle 2": ["O -2.345 -0.375 -0.967", "Ge -0.931 -1.222 -0.248", "O 0.155 -1.535 -1.631", "Si -0.072 -0.425 1.835", "Si 1.476 1.481 -0.982", "F -1.569 -2.891 -0.019", "H -2.959 -0.037 -0.296", "H 0.739 -0.723 -1.643", "H 1.337 -0.865 1.919", "H -0.876 -1.027 2.928", "H -0.198 1.048 1.846", "H 2.425 1.827 0.161", "H 0.514 2.651 -0.795", "H 2.304 2.093 -2.110"], "intermediate 2": ["O 1.312 1.412 -0.590", "Ge 1.171 -0.295 -1.053", "O 1.740 -0.239 -2.752", "Si -0.823 -1.507 -0.525", "Si -0.825 1.603 1.908", "F 2.541 -1.110 -0.207", "H 0.674 1.573 0.187", "H 1.683 -1.103 -3.192", "H -0.769 -2.791 -1.264", "H -1.973 -0.688 -0.964", "H -0.828 -1.733 0.936", "H -1.170 2.940 2.561", "H -0.478 0.850 3.190", "H -2.254 1.086 1.766"], "saddle 3": ["O 0.909 -0.427 3.037", "Ge 0.003 0.136 1.580", "O -0.951 -1.226 1.060", "Si 1.271 1.366 -0.036", "Si -1.228 -1.251 -2.011", "F -1.162 1.322 2.312", "H 1.523 0.246 3.373", "H -1.075 -1.245 -0.178", "H 0.320 1.911 -1.033", "H 2.227 0.433 -0.676", "H 1.991 2.461 0.657", "H -2.206 -0.270 -2.619", "H -1.650 -2.538 -2.684", "H 0.029 -0.918 -2.784"], "the products' complex": ["O -0.194 -2.160 -1.066", "Ge -0.345 -0.420 -1.601", "O -1.940 0.103 -1.294", "Si 1.589 0.881 -1.024", "Si -1.123 0.259 2.462", "F -0.145 -0.628 -3.416", "H 0.703 -2.509 -1.189", "H -0.965 1.561 1.771", "H 1.671 1.031 0.449", "H 1.466 2.216 -1.660", "H 2.804 0.193 -1.528", "H -2.540 -0.174 2.400", "H -0.720 0.406 3.884", "H -0.261 -0.757 1.812"]}, "run_times": ["search by a learned potential (OrbMol-v2) plus a model of solvation, 2 runs (13 to 14 atoms): 35 to 854 s each on 16 vCPUs (AMD EPYC).", "convergence of saddles, with the descents to their ends, by B3LYP-D4 in C-PCM water, in PySCF, 4 runs (14 atoms): 270 to 745 s each on 4 vCPUs (AMD EPYC, Intel Xeon).", "relaxation of the lowest candidates by B3LYP-D4 in C-PCM water, in PySCF, 9 runs (1 to 14 atoms): 10 to 310 s each on 4 vCPUs (AMD EPYC, Intel Xeon).", "vibrations by B3LYP-D4 in C-PCM water, in PySCF, 8 runs (13 to 14 atoms): 110 to 340 s each on 16 vCPUs (AMD EPYC, Intel Xeon).", "search by a learned potential (OrbMol-v2) plus a model of solvation, 3 runs (2 to 10 atoms): 11 to 65 s each on 4 vCPUs (AMD EPYC).", "vibrations by B3LYP-D4 in C-PCM water, in PySCF, 3 runs (2 to 10 atoms): 7 to 150 s each on 4 vCPUs (AMD EPYC).", "def2-TZVPD single points in PySCF, in four functionals in SMD water, and in ωB97M-V also in C-PCM and a vacuum, 12 runs (1 to 14 atoms): 8 to 239 s each on 4 vCPUs (AMD EPYC, Intel Xeon)."]}